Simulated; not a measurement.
{"formula": "Na2MoBr6", "space_group": "R-3", "property": "lattice thermal conductivity", "of": {"temperature_K": 300}, "method": {"name": "the phonons' Boltzmann equation with three-phonon, four-phonon and isotope scattering but none by spins, and wave-like tunnelling between branches, on forces from r²SCAN+U+rVV10", "program": "The DFT code, phono3py 4.13 and FourPhonon 1.3, with our own scripts for the force constants", "known_error": "Our test against measurement left out runs that failed such a check."}, "notes": ["The crystal is taken as perfectly ordered, and any mixing of its elements on one kind of site, as in a solid solution, would usually lower the conductivity, and greatly if their masses differ widely.", "The forces are those of the ferromagnetic state that was calculated, at 0 K. Heat that the spins carry is left out, and so is their scattering of phonons. That scattering would lower the lattice's part, above all where the spins are disordered. In our test at 300 K, MnF₂, MnO and MnTe, and NiO and Fe₂O₃ with a U, came out at 0.7 to 1.4 times their measured conductivities, but Cr₂O₃ at 3.4 times.", "Wavevectors q are in the reciprocal axes of the conventional cell.", "The remaining notes are on the crystal's structure and ground state.", "r²SCAN+U+rVV10 can choose the wrong magnetic order, or give one to a crystal that really has none."], "caution": "Some of these results are doubtful; see the notes after them.", "values": {"conductivity_W_per_m_K": null}, "structure": {"cell": {"a": 7.049, "c": 17.986}, "sites": [["Na", "6c", 0, 0, 0.3194], ["Mo", "3a", 0, 0, 0], ["Br", "18f", 0.0255, 0.3078, 0.0833]], "relaxed_in": "r²SCAN+U+rVV10 (U = 2.7 eV on Mo)", "starting_structure": "a calculated one, made by putting other elements into a structure from the Materials Project or the Crystallography Open Database and relaxing it with the learned potential PET-OMat"}, "ground_state": {"method": "r²SCAN+U+rVV10", "program": "dft", "energy_above_hull_meV_per_atom": 49, "magnetic_order": "ferromagnetic"}, "notes_on_the_results": {"notes": ["Those differ slightly, which adds to the error of any difference between the runs, and can by itself fail a check.", "The conductivity isn't settled, since the fitted force constants miss the cubic forces by 25.5%, where the limit is 25%. That is a failure of the fit, which in a magnet or a metal can come of the electrons changing their state as the atoms move.", "Much of the heat would pass by tunnelling between modes, which this method overestimates in a crystal of weakly bound layers, chains or molecules. The solution itself came to 0.61 W/(m K), as a mean over directions. That and the figures below may be far off, and count as no values. The force constants were fitted to the forces in 158 randomly displaced supercells, with Born charges found by perturbation theory with PBEsol+U, on the crystal as relaxed in that, with a U of 4.38 eV on Mo.", "By direction, the solution came to 0.75 W/(m K) in the plane of a and b, and 0.34 along c. The lowest isn't settled, since much of it is tunnelling between modes, which this method overestimates across weakly bound layers or chains.", "The heat capacity is 1.40 MJ/(m³ K). In displacements as large as classical thermal motion's, the cubic forces are 25% of the harmonic ones. The strongest bonds set that figure, which says little of a loosely held atom. Over all the modes, most of which carry little heat, the phonons' widths are on average 7.7% of their frequencies. Four-phonon collisions make 14% of the scattering of those that carry the heat.", "Half of the heat is carried by phonons below 27 cm⁻¹, and nine tenths below 92, in a spectrum that reaches 260 and whose widest gap runs from 192 to 218. Half is carried by free paths of over 6.5 nm, in modes that hold 1.6% of the heat capacity. Half is carried by phonons that are faster than 1.3 km/s, and half by those that live longer than 5.0 ps. These medians follow whichever modes still carry the heat, so more scattering can raise them.", "By frequency, in steps of 20 cm⁻¹ from zero, the shares of the heat are 37, 33, 13, 5, 4, 3 and 1%, with 5% above 140. By branch, counted from the lowest at each wavevector, the first 6 carry 21, 22, 27, 9, 3 and 2%, and the other 21 together 16%.", "These are the 8 modes with the largest shares of the heat on this mesh of 1,089 wavevectors, each with its number of equivalent wavevectors, its frequency, speed and lifetime, and their joint share: branch 3 at q = (1/11, 0, 0), ×6, 14 cm⁻¹, 2.8 km/s, 28 ps, 6.8%; branch 2 at q = (1/11, 0, 0), ×6, 7 cm⁻¹, 1.5 km/s, 36 ps, 2.6%; branch 1 at q = (1/11, 0, 0), ×6, 5 cm⁻¹, 1.1 km/s, 55 ps, 2.1%; branch 3 at q = (1/11, 0, 1/3), ×6, 18 cm⁻¹, 2.3 km/s, 12 ps, 1.9%; branch 3 at q = (1/11, 1/11, 0), ×6, 24 cm⁻¹, 2.7 km/s, 10 ps, 1.9%; branch 3 at q = (0, 1/11, 1/3), ×6, 18 cm⁻¹, 2.3 km/s, 10 ps, 1.8%; branch 3 at q = (1/11, 1/11, 1/3), ×6, 25 cm⁻¹, 2.3 km/s, 12 ps, 1.6%; branch 1 at q = (0, 1/11, 1/3), ×6, 10 cm⁻¹, 1.5 km/s, 21 ps, 1.6%. The modes nearest Γ also stand for the longer waves that the mesh misses, so their shares, and those of the lowest frequencies, depend on the mesh.", "It would be 13% higher without four-phonon scattering, the same with one isotope of each element, and the same by relaxation times, which treat every collision as resisting the flow. Tunnelling between modes gives 25% of it, or 0.16 W/(m K), which is left out of the shares of the heat above. Our own correction for the longest sound waves, which phono3py's mesh samples poorly, gives 8% of the conductivity. In grains of 100 nm, whose walls scatter every phonon, it is 0.55 W/(m K), or 90% as much. That includes 0.16 W/(m K) of tunnelling, which was calculated again with the walls' scattering added to the modes' widths. Of the heat in those grains, tunnelling aside, half is carried below 29 cm⁻¹ and nine tenths below 99, and the lowest three branches carry 66%. Tunnelling isn't calculated again for the mean values without four-phonon scattering and with one isotope of each element, but is held at 0.16 W/(m K).", "By the fitted force constants, the lowest optical mode at Γ is 34 cm⁻¹, with 79% of its kinetic energy on Br and 21% on Na; and the lowest mode of the waves that double the cell, at q = (0, 0, 3/2), is 25 cm⁻¹, moving the atoms mostly perpendicular to c, with 77% of its kinetic energy on Br, 12% on Na and 11% on Mo. Under 40 cm⁻¹ the fit can be off by tens of cm⁻¹, and can hide a weak instability. A mode can be low because its atoms are heavy, so these shares needn't show which atom is held most loosely.", "At 300 K its phonons are strongly damped. Heat then also shifts their frequencies, which is left out, and can change the value by a third or more.", "A separate calculation of its harmonic spectrum, by frozen waves, found no imaginary mode at its own wavevectors.", "The remaining notes are on the crystal's structure and ground state.", "Another structure of this formula, one from Alexandria in space group P2_1/c, lies 13 meV per atom below the crystal.", "The gap in r²SCAN+U+rVV10 may be too narrow, but a U on Mo or W can also open a gap in a crystal that is really a metal."]}, "run_times": {"this_property": ["Drawing of randomly displaced supercells: 1 s on 4 vCPUs (AMD EPYC).", "r²SCAN+U+rVV10 single point, 161 runs (spin-polarised): from 22 s (27 atoms, 9 k-points) to 9.2 min (36 atoms, 12 k-points) on 16 vCPUs (Intel Xeon), summing to 4.3 h.", "r²SCAN+U+rVV10 single point (36 atoms, 9 k-points, spin-polarised): 24 min on 16 vCPUs (Intel Xeon).", "PBEsol+U single point, 5 runs (9 atoms, spin-polarised): from 5 s (25 k-points, light settings) to 22 s (50 k-points) on 4 vCPUs (Intel Xeon), summing to 60 s.", "PBEsol+U search for the lowest filling of the orbitals, 2 runs (9 atoms, 2×2×2 k-mesh, spin-polarised, light settings): 5 to 17 s each on 4 vCPUs (Intel Xeon).", "PBEsol+U relaxation (9 atoms, 4×4×4 k-mesh, spin-polarised, 7 steps): 28 s on 4 vCPUs (Intel Xeon).", "PBEsol+U relaxation (9 atoms, 162 k-points, spin-polarised, 2 steps): 12 s on 16 vCPUs (Intel Xeon).", "PBEsol+U single point with band energies (9 atoms, 162 k-points, bands at 89 k-points, spin-polarised): 16 s on 16 vCPUs (Intel Xeon).", "PBEsol+U single point with band energies (9 atoms, 162 k-points, bands at 22 k-points, spin-polarised): 19 s on 4 vCPUs (Intel Xeon).", "PBEsol+U DFPT permittivity and Born charges with their ground state (9 atoms, 98 k-points, further k-points of its own for the field's response, spin-polarised): 89 s on 16 vCPUs (Intel Xeon).", "phono3py and FourPhonon, phonon Boltzmann transport with three-phonon scattering and randomly sampled four-phonon processes, after a fit of force constants to given forces (9 atoms, 1,089 three-phonon q-points): 2.9 min on 16 vCPUs (AMD EPYC).", "Together these used 76 vCPU-hours."]}}